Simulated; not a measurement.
{"formula": "Pd2RhSn", "space_group": "I-4m2", "property": "plasma frequency and Fermi velocity", "method": {"name": "r²SCAN", "program": "The DFT code and BoltzTraP2 26.3.1", "known_error": "In our tests on 28 metals, its plasma frequencies missed the measured ones by 13% in the median and were mostly too high, most of all in the magnets Fe and FeSn, at 1.7 and 2.6 times the measured."}, "notes": ["BoltzTraP2 interpolated the bands from 288 irreducible k-points. The sums over the Fermi surface are at 300 K, without spin–orbit coupling. The plasma frequency is Drude's, unscreened. All electrons are taken to have one mean free path λ, which isn't calculated. Correlations that make electrons heavier are left out."], "values": {"plasma_frequency_eV": 5.04, "rms_fermi_velocity_1e5_m_per_s": 6.35, "resistivity_times_mean_free_path_1e-16_ohm_m2": 13.0, "lowest_plasma_frequency_eV": 5.0, "highest_plasma_frequency_eV": 5.07, "resistivity_times_mean_free_path_along_best_axis_1e-16_ohm_m2": 12.8, "resistivity_times_mean_free_path_along_worst_axis_1e-16_ohm_m2": 13.5}, "structure": {"cell": {"a": 4.492, "c": 6.244}, "sites": [["Pd", "2a", 0, 0, 0], ["Pd", "2c", 0, 0.5, 0.25], ["Rh", "2b", 0, 0, 0.5], ["Sn", "2d", 0, 0.5, 0.75]], "relaxed_in": "r²SCAN", "starting_structure": "a calculated one from the Alexandria database"}, "ground_state": {"method": "r²SCAN", "program": "dft", "energy_above_hull_meV_per_atom": 56, "magnetic_order": "none"}, "notes_on_the_results": {"notes": ["The plasma frequency is 5.07 eV in the ab plane and 5.00 along c, with a root mean square of 5.04. On their own k-mesh, these sums have 0.38 states per eV and atom at the Fermi level.", "The resistivity times λ is 12.8 × 10⁻¹⁶ Ω m² in the ab plane and 13.5 along c, with a harmonic mean of 13.0."]}, "run_times": {"this_property": ["r²SCAN single point with band energies, 3 runs (4 atoms, 9×9×9 k-mesh): from 9 s (bands at 114 k-points) to 48 s (bands at 288 k-points) on 4 vCPUs, summing to 75 s.", "BoltzTraP2, band interpolation and Boltzmann transport, 2 runs (4 atoms, 5 bands): 13 s (114 irreducible k-points) and 13 s (288 irreducible k-points) on 4 vCPUs (AMD EPYC).", "Together these used 6.7 vCPU-minutes."]}}